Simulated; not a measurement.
{"formula": "Na(O2)F2", "space_group": "P-1", "property": "refractive index and optical absorption", "method": {"name": "r²SCAN+rVV10 by independent particles, moved to HSE06's gap, without excitons, local fields, phonons or spin–orbit coupling", "program": "dft", "known_error": "We have no test on magnets, and in our tests on 54 other crystals with direct gaps over 1.2 eV, it missed the refractive index measured below the gap by 3% on average."}, "notes": ["In a magnet one shift for all transitions is crude, and those within an ion's own shell, which colour many such crystals, are missing. Local fields would lower the index and the absorption most for light polarised perpendicular to its layers. In our tests on four layered semiconductors, that index less the one within the layers was 0.2 to 0.6 too high, so a large birefringence may be half the real one, and a small one many times too small or of the wrong sign.", "Local fields, which are strong in an O–O pair, would lower the index most along its bond, and can halve the birefringence.", "The onsets share the error of HSE06's gap. We have no test on such magnets, and in our tests on 44 magnetic insulators of 3d metals HSE06 missed the measured gap by 0.7 eV on average.", "The remaining notes are on the crystal's structure and ground state.", "Where the moments lie on non-metals, the gap in r²SCAN+rVV10 can be far narrower than a hybrid functional's.", "r²SCAN+rVV10 can choose the wrong magnetic order, or give one to a crystal that really has none."], "values": {"refractive_index_at_long_wavelengths": 2.07, "electronic_permittivity": 4.84, "refractive_index_at_589_nm": 3.1, "refractive_index_at_589_nm_by_polarisation": {"at 38° from a": 1.46, "at 49° from b": 2.03, "at 32° from c": 5.82}, "birefringence_at_long_wavelengths": 1.723, "birefringence_at_589_nm": 4.359, "abbe_number": null, "onset_of_direct_absorption_at_1_per_μm_eV": 2.0, "onset_above_band_gap_eV": 0.02, "onset_of_direct_absorption_at_10_per_μm_eV": 2.01, "direct_absorption_at_589_nm_per_μm": 25, "efficiency_of_an_ideal_solar_cell_0.5_μm_thick_by_direct_absorption_percent": 22.6}, "structure": {"cell": {"a": 3.367, "b": 3.407, "c": 6.033, "alpha": 90.37, "beta": 98.27, "gamma": 115.88}, "sites": [["Na", "1a", 0, 0, 0], ["O", "2i", 0.1589, 0.6564, 0.4912], ["F", "2i", 0.4023, 0.6831, 0.1922]], "relaxed_in": "r²SCAN+rVV10", "starting_structure": "a calculated one from the Alexandria database"}, "ground_state": {"method": "r²SCAN+rVV10", "program": "dft", "energy_above_hull_meV_per_atom": 36, "magnetic_order": "antiferromagnetic"}, "notes_on_the_results": {"notes": ["Every transition is moved up by 0.67 eV, which makes the least direct gap 2.00 eV, as in HSE06. The band gap in HSE06 is 1.97 eV, and without phonons nothing is absorbed between the two.", "The transition across r²SCAN+rVV10's least direct gap is weak: its Kane energy 2|p|²/m is 0.87 eV, as a mean over polarisations. No transition at that point up to 3.0 eV higher has a mean Kane energy of 1 eV. But absorption is strong just above that gap, so the transition across the least direct gap doesn't describe the edge.", "Some polarisation reaches 1 per μm at 2.00 eV, and at 2.26 eV all of them do, a spread of 0.26 eV. The first polarisation lies at 28° from c and the last at 39° from a, 88° apart.", "Up to 9 eV, the mean ε₂, smoothed by 0.1 eV, has peaks of 12 at 2.2 eV and 8.3 at 3.2 eV.", "Light of 589 nm lies above the direct gap, so the index there is the real part of a complex one, which we haven't tested and which can change fast with the wavelength. The mean index doesn't rise from 656 nm to 486, where it is 2.87 and 2.04, so it has no Abbe number.", "The mean indices, the absorption, its onsets and the efficiency are from n and k averaged over the three principal polarisations, whose permittivities are the eigenvalues of the complex tensor. The electronic permittivity is the mean of those eigenvalues in the static limit, and so needn't be the mean index squared. At 589 nm the three polarisations have indices of 1.46, 2.04 and 5.82, and coefficients 4πk/λ of 0.07, 0.31 and 75 per μm. The onsets that are given for single polarisations are for linear ones, which needn't be these. Where the polarisations differ much, a real film or powder can be far from their mean, depending on its grains' size and orientation.", "Sunlight (AM1.5G) offers 15.2 mA/cm² above the band gap of 1.97 eV, of which a film 500 nm thick on a mirror, with no reflection at its front, absorbs 14.6. With only the radiative loss of a perfect absorber with that gap, a film's efficiency would be 22.6%.", "At photon energies where a polarisation has a negative ε₁ and an ε₂ under 0.05, it reflects light and hardly absorbs it, so its k counts as zero in the absorption, the onsets and the efficiency.", "The remaining notes are on the crystal's structure and ground state.", "The crystal's relaxation began in space group C2/m with 5 atoms in the primitive cell, and didn't keep that symmetry."]}, "run_times": {"this_property": ["HSE06 single point with band energies (10 atoms, 72 k-points, bands at 4 k-points, spin-polarised): 26 s on 16 vCPUs (Intel Xeon).", "r²SCAN+rVV10 single point with independent-particle optics (10 atoms, 360 k-points, 180-point k-mesh for the optics, 64 bands, k·p interpolation between the k-points, spin-polarised): 22 s on 16 vCPUs (Intel Xeon).", "r²SCAN+rVV10 single point with independent-particle optics (10 atoms, 360 k-points, 1 k-point for the optics, 14 empty bands, spin-polarised): 26 s on 16 vCPUs (Intel Xeon).", "Together these used 20 vCPU-minutes."]}}